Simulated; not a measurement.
{"formula": "Ba2Sr3In2", "space_group": "C2/m", "property": "electric field gradients and quadrupole couplings", "method": {"name": "r²SCAN", "program": "dft", "known_error": "These runs use the DFT code's usual PAW data, as the ground state did."}, "notes": ["The gradients are for atoms at rest. Vzz is the tensor's principal value of largest size. A coupling is the size of eQVzz/h, for the isotope's tabulated quadrupole moment Q (Stone, IAEA, INDC(NDS)-0833, 2021). A site's number counts its element's sites in the structure's order.", "Spin–orbit coupling is left out, which can move the gradients at and beside In. In our tests it moved some heavy elements' by next to nothing, and Bi's in Bi₂Se₃ by over half.", "The gradients are those of the magnetic state, whose order, uneven filling of the orbitals or slight distortion can give a site a gradient or an asymmetry that the structure's symmetry forbids. Where it makes a site's atoms differ, the largest is given. An NQR line leaves out the hyperfine field of that order, which would split it."], "caution": "Some of these results are doubtful; see the notes after them.", "structure": {"cell": {"a": 11.877, "b": 5.665, "c": 9.868, "beta": 109.3}, "sites": [["Ba", "4i", 0.3693, 0, 0.1942], ["Sr", "2a", 0, 0, 0], ["Sr", "4i", 0.1363, 0, 0.4229], ["In", "4i", 0.3183, 0, 0.7858]], "relaxed_in": "r²SCAN", "starting_structure": "a calculated one from the Alexandria database"}, "values": {"sites": {"Ba": {"Vzz_1e21_V_per_m2": 3.68, "asymmetry": 0.18, "isotope": "137Ba", "quadrupole_coupling_size_MHz": 21.0, "highest_NQR_line_MHz": 10.6}, "Sr1": {"Vzz_1e21_V_per_m2": 9.35, "asymmetry": 0.16, "isotope": "87Sr", "quadrupole_coupling_size_MHz": 68.9, "highest_NQR_line_MHz": 11.5}, "Sr2": {"Vzz_1e21_V_per_m2": 6.64, "asymmetry": 0.56, "isotope": "87Sr", "quadrupole_coupling_size_MHz": 49.0, "highest_NQR_line_MHz": 7.95}, "In": {"Vzz_1e21_V_per_m2": -8.18, "asymmetry": 0.92, "Vzz_axis": "along b", "isotope": "115In", "quadrupole_coupling_size_MHz": 153, "highest_NQR_line_MHz": 23.6}}}, "ground_state": {"method": "r²SCAN", "program": "dft", "energy_above_hull_meV_per_atom": 48, "magnetic_order": "ferrimagnetic"}, "notes_on_the_results": {"notes": ["At Ba, Sr1 and Sr2, a coarser mesh of k-points may change the gradient by up to a quarter, or by 0.04 × 10²¹ V/m² where it is small.", "Where the asymmetry is near 1, Vzz's sign and axis say little.", "The remaining notes are on the crystal's structure and ground state.", "DFT often gives a metal weak moments that the real one lacks, so this one's may not be real."]}, "run_times": {"this_property": ["r²SCAN single point with electric field gradients (7 atoms, 1,512 k-points, spin-polarised): 2.4 min on 16 vCPUs (Intel Xeon).", "r²SCAN single point with electric field gradients on a coarser k-mesh as a check (7 atoms, 675 k-points, spin-polarised): 54 s on 16 vCPUs (Intel Xeon).", "Together these used 53 vCPU-minutes."]}}